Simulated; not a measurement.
{"formula": "Ru3Ir", "space_group": "Pmmn", "property": "orbital make-up of the electronic states", "method": {"name": "r²SCAN, with Löwdin's projections of the states", "program": "our DFT code", "known_error": "In our tests on 61 crystals, our DFT code and VASP agreed within 0.05 eV on a centre and 1 point on a share nine times in ten, but another choice of orbitals often changes a share by 10 to 60% of itself, and typically moves a centre by 0.1 eV, or by 0.3 for an early metal's d and 0.7 for a metal's p."}, "notes": ["Our DFT code projects the states on free atoms' orbitals, made orthogonal by Löwdin's method, and our own script averages over energy, so counts and shares are approximate.", "A shell's centre is the mean energy of the middle 80% of its filled states, over all its element's atoms, and its marks are the means around their 10% and 90% points. Its count includes its share of the bonds, so a formally empty shell has one too.", "Energies are from the Fermi level, and states are counted down to −12 eV. A shell may have gaps between its marks, so its centre is a mean and needn't be a level. Weight in a distant band can pull a mark far out, and the centre too.", "Densities of states are of both spins, and are converged to about 5%, except beside narrow peaks and in dips. Those at the Fermi level are averaged over about 0.1 eV, so beside a steep edge they take in its tail.", "The rest of the states lies in shells that aren't named, such as most elements' outer s, or in no orbital, as between the atoms. Most metals' empty p shells aren't projected on, so their neighbours' counts and shares take in part of that weight.", "These states are calculated without spin–orbit coupling, which would split Ir 5d."], "structure": {"origin_choice": 2, "cell": {"a": 4.284, "b": 5.425, "c": 4.7}, "sites": [["Ru", "2a", 0.25, 0.25, 0.1683], ["Ru", "4e", 0.25, 0.5007, 0.6658], ["Ir", "2b", 0.25, 0.75, 0.1667]], "relaxed_in": "r²SCAN", "starting_structure": "a calculated one from the Alexandria database"}, "values": {"filled_shells": {"Ru 4d": {"electrons_per_atom": 7.1, "centre_eV": -3.42, "lower_mark_eV": -6.2, "upper_mark_eV": -0.9}, "Ir 5d": {"electrons_per_atom": 7.8, "centre_eV": -4.07, "lower_mark_eV": -6.3, "upper_mark_eV": -1.3}}, "states_at_the_fermi_level_per_eV_per_atom": 0.76, "mean_states_per_eV_per_atom_in_ranges_from_the_fermi_level": {"−1.5 to 0 eV": 0.81, "−0.3 to 0 eV": 0.76, "0 to 0.3 eV": 0.83, "0 to 1.5 eV": 1.32}, "shares_at_the_fermi_level_percent": {"Ru 4d": 76, "Ir 5d": 18, "the rest": 6}, "states_at_the_fermi_level_per_eV_per_atom_of_its_element": {"Ru 4d": 0.77, "Ir 5d": 0.55}}, "ground_state": {"method": "r²SCAN", "program": "our DFT code", "energy_above_hull_meV_per_atom": 0, "magnetic_order": "none"}, "notes_on_the_results": {"notes": ["Within 1.5 eV of the Fermi level the density of states, per eV and atom and averaged over about 0.1 eV, is highest (1.89) at +1.40 eV. Within 1.5 eV of the Fermi level it is lowest (0.71) at −0.60 eV."]}, "run_times": {"this_property": ["Our DFT code, r²SCAN single point with density of states (8 atoms, 448 k-points, 2,520-point k-mesh for the density of states): 21 s on 16 vCPUs (AMD EPYC)."]}}